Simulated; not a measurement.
{"formula": "Ca3Ga4O9", "space_group": "Cmm2", "property": "surface energy and band edges", "of": {"face": "(1 0 0)", "terminations": ["3 O, with Ga3O3 at 0.14 Å beneath it as cut", "Ca3Ga2O5, with 3 O at 1.45 Å beneath it as cut"]}, "method": {"name": "r²SCAN on a slab", "program": "dft"}, "notes": ["The cut breaks 14.6 Ca–O (2.31 to 2.97 Å) and 5.6 Ga–O (1.84 to 1.95 Å) bonds per nm², for the two new faces together.", "The slab's two sides differ, so its energy and stress are their means, and any pair of numbers is in the order of the terminations.", "The slab is bare and stoichiometric. A learned potential (PET-OMat) chose its cut.", "The remaining notes are on the crystal's structure and ground state.", "The gap in r²SCAN is typically 20 to 30% too narrow, by our tests."], "caution": "Some of these results are doubtful; see the notes after them.", "structure": {"cell": {"a": 14.347, "b": 16.776, "c": 5.308}, "sites": [["Ca", "2a", 0, 0, 0], ["Ca", "4d", 0.2401, 0, 0.0519], ["Ca", "4e", 0, 0.4022, 0.0957], ["Ca", "8f", 0.1295, 0.2097, 0.0382], ["Ga", "4d", 0.3878, 0, 0.612], ["Ga", "4e", 0, 0.2624, 0.5321], ["Ga", "8f", 0.1088, 0.0941, 0.5149], ["Ga", "8f", 0.2005, 0.3346, 0.565], ["O", "2b", 0, 0.5, 0.7801], ["O", "4c", 0.25, 0.25, 0.7611], ["O", "4d", 0.1021, 0, 0.343], ["O", "4d", 0.3914, 0, 0.2727], ["O", "4e", 0, 0.1543, 0.4039], ["O", "4e", 0, 0.2718, 0.8691], ["O", "8f", 0.1006, 0.3048, 0.3646], ["O", "8f", 0.1133, 0.0899, 0.8506], ["O", "8f", 0.1697, 0.4149, 0.7782], ["O", "8f", 0.207, 0.1393, 0.3413]], "relaxed_in": "r²SCAN", "starting_structure": "a measured one from the Crystallography Open Database", "slab": {"atoms": 144, "thickness_A": 21.5, "surface_cell": {"a": 5.31, "b": 16.78, "gamma": 90.0}}}, "values": {"mean_surface_energy_J_per_m2": null, "ionisation_energy_eV": null, "electron_affinity_eV": null}, "ground_state": {"method": "r²SCAN", "program": "dft", "energy_above_hull_meV_per_atom": 0, "magnetic_order": "none"}, "notes_on_the_results": {"notes": ["As cut, the slab has an electric field inside, from a polar cut or from charge that passes between its sides, and it wasn't relaxed. Another termination of this face needn't have one. Such a field tilts a slab's levels, and makes its energy depend on its thickness. So its figures are unreliable, and none is given as a value."], "on_the_method": {"known_error": "None applies, since it gives no value."}}, "run_times": {"this_property": ["The learned potential PET-OMat, first guess at the structure, which DFT may not use (48 atoms): 12 s on 4 vCPUs (AMD EPYC).", "The learned potential PET-OMat, screening and relaxations of candidate slabs, 5 runs: from 2.0 min (at most 128 atoms, 1 face) to 13 min (at most 200 atoms, 8 faces) on 16 vCPUs, summing to 26 min.", "r²SCAN single point, 5 runs (cell with vacuum): from 9.7 min (240 atoms, 4 k-points) to 68 min (240 atoms, 20 k-points) on 32 vCPUs, summing to 2.9 h.", "r²SCAN single point, 15 runs: from 23 s (48 atoms, 28 k-points) to 19 min (144 atoms, 8 k-points, cell with vacuum) on 16 vCPUs, summing to 70 min.", "r²SCAN single point, 2 runs (48 atoms, 24 k-points): 39 to 40 s each on 4 vCPUs (AMD EPYC).", "r²SCAN relaxation in a fixed cell, 4 runs (cell with vacuum): from 4.7 min (96 atoms, 4 k-points, 7 steps) to 2.6 h (144 atoms, 8 k-points, 17 steps) on 16 vCPUs, summing to 4.4 h.", "r²SCAN single point with band energies, 2 runs (cell with vacuum): 27 min (144 atoms, 8 k-points, bands at 22 k-points) and 34 min (192 atoms, 4 k-points, bands at 12 k-points) on 16 vCPUs (AMD EPYC).", "r²SCAN single point with band energies (48 atoms, 12 k-points, bands at 1 k-point): 27 s on 4 vCPUs (AMD EPYC).", "HSE06 single point with band energies (48 atoms, 12 k-points, bands at 1 k-point): 2.5 min on 32 vCPUs (AMD EPYC).", "HSE06 single point (96 atoms, 4 k-points, cell with vacuum): 75 min on 32 vCPUs (AMD EPYC).", "Together these used 247 vCPU-hours.", "These runs were for 7 cuts of its faces together."]}}